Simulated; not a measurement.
{"formula": "RbZnTiCl6", "space_group": "C2", "property": "effective masses", "method": {"name": "r²SCAN+U+rVV10 without spin–orbit coupling or phonons, as the bare bands' conductivity masses, averaged over each edge's carriers at 300 K", "program": "The DFT code and BoltzTraP2 26.3.1"}, "notes": ["A carrier's mass is the harmonic mean over directions.", "The distance to the next band is the least at one k-point, among the states within 0.1 eV of the edge.", "The masses are averaged over magnetic domains.", "The moments are held in their order, which a real crystal may have lost at 300 K. Another order, even of nearly the same energy, can halve or double a heavy mass.", "Values are capped at 50 mₑ. A heavier mass is only rough, and the interpolation's noise can make it far too light.", "These masses can depend strongly on the U, and with the same U two codes differed by a quarter in one of our tests. Real carriers in such a crystal may hop as small polarons, which are left out.", "The remaining notes are on the crystal's structure and ground state.", "The crystal's structure is within 0.1 Å of space group P312.", "In our tests on five chlorides and bromides, the gap in r²SCAN with a U was up to 1.5 eV too narrow.", "r²SCAN+U+rVV10 can choose the wrong magnetic order, or give one to a crystal that really has none.", "A U can give moments to a compound with one d electron that really has none, as it does the metal SrVO₃, and VO₂, whose ions really pair.", "With a U, an order of the d orbitals can distort a crystal far more than it really does."], "caution": "Some of these results are doubtful; see the notes after them.", "structure": {"cell": {"a": 6.366, "b": 10.992, "c": 7.207, "beta": 90.32}, "sites": [["Rb", "2a", 0, 0, 0], ["Zn", "2b", 0, 0.3294, 0.5], ["Ti", "2b", 0, 0.6665, 0.5], ["Cl", "4c", 0.1295, 0.4999, 0.6919], ["Cl", "4c", 0.1829, 0.8135, 0.6927], ["Cl", "4c", 0.1879, 0.186, 0.696]], "relaxed_in": "r²SCAN+U+rVV10 (U = 1.4 eV on Ti)", "starting_structure": "a calculated one from the Alexandria database"}, "values": {"electron_mass_mₑ": "over 50", "electron_masses_by_direction_mₑ": {"at 15° from [101]": "over 50", "along b": "over 50", "at 8° from [10−1]": "over 50"}, "electron_density_of_states_mass_mₑ": 19, "effective_density_of_conduction_states_at_300_K_per_cm3": 2.1e+21, "distance_to_the_next_conduction_band_of_its_spin_eV": 0.07, "hole_mass_mₑ": "over 50", "hole_masses_by_direction_mₑ": {"along b": 44, "along a": "over 50", "along c": "over 50"}, "hole_density_of_states_mass_mₑ": 18, "effective_density_of_valence_states_at_300_K_per_cm3": 1.9e+21, "distance_to_the_next_valence_band_of_its_spin_eV": 1.53}, "ground_state": {"method": "r²SCAN+U+rVV10", "program": "dft", "energy_above_hull_meV_per_atom": 32, "magnetic_order": "antiferromagnetic", "kind_of_order_is_decided_in_this_method": false}, "notes_on_the_results": {"notes": ["Electrons: 82 mₑ at 15° from [101], 180 along b and 250 at 8° from [10−1], with a harmonic mean of 140. Their density-of-states mass, with all bands and valleys, is 19.3 mₑ. At the edge's own wavevector, the next band of its spin lies 0.10 eV higher. Among the states within 0.1 eV of the edge, that vertical distance falls to about 0.07 eV.", "Holes: 44.0 mₑ along b, 68 along a and 490 along c, with a harmonic mean of 76. Their density-of-states mass, with all bands and valleys, is 17.8 mₑ. At the edge's own wavevector, the next band of its spin lies 1.63 eV lower. Among the states within 0.1 eV of the edge, that vertical distance falls to about 1.53 eV.", "The magnetic cell is twice as large as the crystal's primitive cell. That folds the bands, so the next band can be the same one, brought from another wavevector.", "The remaining notes are on the crystal's structure and ground state.", "The crystal's relaxation began in space group P312 with 9 atoms in the primitive cell, and didn't keep that symmetry.", "The magnetic order is undecided, since the lowest states are too close to rank with confidence.", "The gap depends on the order: in r²SCAN+U+rVV10 and on the same k-points, another state, with a net moment of 1.0 μB per formula unit, has a gap that is 0.14 eV narrower."], "on_the_method": {"known_error": "We have no test on magnets or on bands as narrow as its electrons' and holes', whose masses depend strongly on the functional and the U, and whose real carriers often hop as small polarons."}}, "run_times": {"this_property": ["r²SCAN+U+rVV10 single point with band energies, 4 runs (18 atoms, 72 k-points, spin-polarised): from 47 s (bands at 40 k-points) to 2.6 min (bands at 320 k-points) on 16 vCPUs (Intel Xeon), summing to 6.5 min.", "BoltzTraP2, band interpolation and Boltzmann transport (18 atoms, 6 bands, 62 irreducible k-points): 3 s on 4 vCPUs (Intel Xeon).", "Together these used 1.7 vCPU-hours."]}}